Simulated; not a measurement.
{"formula": "Ca7CuPt2O12", "space_group": "C2", "property": "electronic permittivity and Born charges", "method": {"name": "HSE06 perturbation theory, with the ions held, on the structure from r²SCAN, in its magnetic order", "program": "dft", "known_error": "In our tests of HSE06 on 15 magnetic insulators, beside four in which it gave no value or didn't finish, the electronic permittivity was typically 6% from the measured one, and no crystal's mean error was much over 10%, except in two compounds of Eu, whose values were 20 and 51% too high."}, "notes": ["The indices and the reflectance, at normal incidence, hold well below the gap and above the vibrations, and the polarisability is by Clausius and Mossotti's relation. A single permittivity is a mean over directions, and the single index and the reflectance follow from the mean electronic permittivity. The principal indices are listed lowest first, and the birefringence is their spread.", "Tensors have x along a and y in the plane of a and b, and a Born tensor is that of the atom at its site's listed position, with a row for each direction of the field. An element's sites are numbered in the structure's order.", "The structure's stability wasn't tested in HSE06.", "The values leave out spin–orbit coupling.", "The remaining notes are on the crystal's structure and ground state.", "r²SCAN binds monovalent Cu in oxides too weakly against divalent Cu and the metal, by about 0.1 eV for each Cu atom in our test against measurement. So it makes Cu₂O unstable against CuO and Cu, though the real one is stable.", "r²SCAN can choose the wrong magnetic order, or give one to a crystal that really has none."], "caution": "Some of these results are doubtful; see the notes after them.", "values": {"electronic_permittivity": 4.13, "refractive_index": 2.03, "principal_refractive_indices": [1.98, 2.003, 2.114], "birefringence": 0.134, "reflectance_below_the_gap": 0.116, "electronic_polarisability_Å3_per_formula_unit": 33.7, "electronic_permittivity_tensor": [[4.28, 0, 0.26], [0, 4.01, 0], [0.26, 0, 4.11]], "born_charges_e": [{"site": "Ca1", "mean": 2.57, "tensor": [[2.85, 0, -0.33], [0, 2.45, 0], [-0.45, 0, 2.41]]}, {"site": "Ca2", "mean": 2.32, "tensor": [[3.04, 0, 0.94], [0, 1.63, 0], [0.98, 0, 2.28]]}, {"site": "Ca3", "mean": 2.64, "tensor": [[2.98, 0, -0.13], [0, 2.52, 0], [-0.2, 0, 2.44]]}, {"site": "Ca4", "mean": 2.58, "tensor": [[2.19, -0.28, -0.17], [-0.34, 2.81, -0.31], [-0.17, -0.28, 2.75]]}, {"site": "Ca5", "mean": 2.59, "tensor": [[2.32, -0.09, -0.06], [0.15, 2.73, 0.27], [0.01, 0.15, 2.74]]}, {"site": "Cu", "mean": 1.74, "tensor": [[2.45, 0, 0.72], [0, 0.83, 0], [0.76, 0, 1.96]]}, {"site": "Pt", "mean": 2.3, "tensor": [[2.44, 0.13, 0.42], [0.05, 2.3, 0.05], [0.42, 0.21, 2.17]]}, {"site": "O1", "mean": -2.01, "tensor": [[-2.7, 0.57, 0.16], [0.53, -1.77, -0.13], [0.02, -0.18, -1.56]]}, {"site": "O2", "mean": -2.02, "tensor": [[-2.58, -0.7, 0.02], [-0.65, -1.58, 0.14], [0.01, 0.16, -1.9]]}, {"site": "O3", "mean": -2.05, "tensor": [[-1.91, 0.6, -0.23], [0.68, -2.61, 0.31], [-0.18, 0.38, -1.63]]}, {"site": "O4", "mean": -2.04, "tensor": [[-1.97, -0.57, -0.27], [-0.67, -2.5, -0.24], [-0.25, -0.3, -1.66]]}, {"site": "O5", "mean": -1.97, "tensor": [[-1.81, -0.24, -0.17], [-0.03, -1.45, -0.5], [-0.2, -0.52, -2.64]]}, {"site": "O6", "mean": -2.02, "tensor": [[-1.63, 0.15, -0.31], [-0.03, -1.62, 0.45], [-0.2, 0.42, -2.8]]}]}, "structure": {"cell": {"a": 9.145, "b": 9.311, "c": 6.487, "beta": 91.1}, "sites": [["Ca", "2a", 0, 0, 0], ["Ca", "2a", 0, 0.3582, 0], ["Ca", "2b", 0, 0.2104, 0.5], ["Ca", "4c", 0.1808, 0.6836, 0.1341], ["Ca", "4c", 0.1867, 0.5415, 0.6322], ["Cu", "2b", 0, 0.8036, 0.5], ["Pt", "4c", 0.246, 0.8693, 0.75], ["O", "4c", 0.0641, 0.4741, 0.3034], ["O", "4c", 0.0557, 0.7645, 0.793], ["O", "4c", 0.1359, 0.0518, 0.6868], ["O", "4c", 0.1372, 0.1878, 0.1822], ["O", "4c", 0.2131, 0.8038, 0.456], ["O", "4c", 0.2375, 0.4274, 0.9505]], "relaxed_in": "r²SCAN", "starting_structure": "a measured one from the Crystallography Open Database"}, "ground_state": {"method": "r²SCAN", "program": "dft", "energy_above_hull_meV_per_atom": 15, "magnetic_order": "ferromagnetic", "kind_of_order_is_decided_in_this_method": false}, "notes_on_the_results": {"notes": ["Where the gap without exact exchange is narrow or closed, as it is here, HSE06's electronic permittivity can be far off.", "The remaining notes are on the crystal's structure and ground state.", "The magnetic order is undecided, since the lowest states are too close to rank with confidence.", "The gap depends on the order: in r²SCAN and on the same k-points, another state, with opposed spins and no net moment, has a gap that is 0.10 eV wider.", "Without a U, the gap in r²SCAN of a compound with moments on an open d shell can be several times too narrow."]}, "run_times": {"this_property": ["HSE06 single point (22 atoms, 32 k-points, spin-polarised): 93 s on 16 vCPUs (AMD EPYC).", "HSE06 DFPT permittivity and Born charges with their ground state (22 atoms, 32 k-points, spin-polarised): 24 min on 32 vCPUs (AMD EPYC).", "Together these used 13 vCPU-hours."]}}